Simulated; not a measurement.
{"formula": "SrCuMnS3", "space_group": "P2_1/m", "property": "magnetocrystalline anisotropy and orbital moments", "method": {"name": "r²SCAN with spin–orbit coupling, in the projected form, by second variation, summed by tetrahedra, without the spins' canting", "program": "dft", "known_error": "On 20 ferromagnetic metals in our tests, given their measured structures and orders, it had the measured easy direction for 16 and the anisotropy constant within a factor of two for 10, but another order can reverse its sign. r²SCAN has no unique form for spins that can tilt. On 60 random magnets with small cells, in the DFT code but with smearing, older PAW data and coarser k-meshes, the spin–orbit part in its multicollinear form, which we trust less, differed from the projected form's by a median of 21%, and had the other sign for 6."}, "notes": ["The anisotropy field is 2K/M, the magnetic hardness is √(K/μ₀M²), and the bound on the energy product is for a coercivity as large as that field.", "The anisotropy is for 0 K, and includes the dipolar energy. We haven't tested the orbital moments against measurements.", "An element's sites are numbered as they come in the structure.", "The remaining notes are on the crystal's structure and ground state.", "Without a U, r²SCAN can turn an insulating sulfide or selenide with moments into a metal, as r²SCAN did GaV₄S₈ in our tests, though most such metals had no gap in HSE06 either.", "r²SCAN can give a metal moments that are too large, or that the real one lacks, and can choose the wrong order."], "caution": "The crystal's structure or ground state is in some doubt; see the notes after the results.", "structure": {"cell": {"a": 3.826, "b": 9.414, "c": 6.635, "beta": 105.19}, "sites": [["Sr", "2e", 0.2686, 0.25, 0.5027], ["Cu", "2e", 0.543, 0.25, 0.065], ["Mn", "2a", 0, 0, 0], ["S", "2e", 0.9489, 0.25, 0.8685], ["S", "4f", 0.342, 0.5497, 0.7364]], "relaxed_in": "r²SCAN", "starting_structure": "a calculated one from the Alexandria database"}, "values": {"anisotropy_constant_MJ_per_m3": 0.33, "anisotropy_energy_meV_per_magnetic_atom": 0.23, "easy_axis": "[1 0 0.35]", "hard_axis": "[−0.71 0 1]", "direction_is_clear_of_the_k_point_error": true, "anisotropy_field_T": 2.0, "magnetic_hardness_parameter": 1.58, "bound_on_the_energy_product_kJ_per_m3": 33, "spin_magnetisation_T": 0.41, "orbital_moments_μB": {"spins along [1 0 0.35]": {"Cu": 0.017, "Mn": -0.005}, "spins along b": {"Cu": 0.013, "Mn": 0.005}}}, "ground_state": {"method": "r²SCAN", "program": "dft", "energy_above_hull_meV_per_atom": 59, "magnetic_order": "ferromagnetic", "kind_of_order_is_decided_in_this_method": false}, "notes_on_the_results": {"notes": ["Spin–orbit coupling is added to the collinear state by second variation. In r²SCAN the spin moments within atomic spheres are Cu −0.09, Mn 3.97, S1 −0.07 μB.", "The easiest direction is [1 0 0.35]. Spins along b cost 0.235 meV per magnetic atom more, and along [−0.71 0 1], the hardest, 0.320. The barrier between the first two is K = 0.326 MJ/m³, to within about 0.004 from the k-points and how they are summed.", "In meV per magnetic atom, the energy along b less that along [1 0 0.35] is made of +0.220 from spin–orbit coupling in second variation with smearing, +0.000 from removing the smearing and +0.015 from the dipolar fields between the atoms (without a sample's shape). Half the change in each element's spin–orbit energy is Sr +0.002, Cu +0.073, Mn +0.237, S −0.095. That splits what two elements cause together equally between them, and would add up to the first part if second order were exact.", "Orbital moments are means over a site's atoms, projected on orthogonalised (Löwdin) atomic orbitals, in second variation, and positive where parallel to the atom's spin.", "The dipolar part is summed over the spin density of the run without spin–orbit coupling. It leaves out each atom's field on itself, taking an atom to be all the points that lie nearest to it. With touching spheres as the atoms, it would be +0.017 meV per magnetic atom, in place of +0.015.", "In its projected form, r²SCAN sees the spin density only along the direction that is being tested, so a tilt of the spins away from that direction has no exchange field. Symmetry lets the spins cant when they lie along some of these directions. The projected form leaves out the energy of that canting, which can exceed the whole anisotropy, and reverse its sign.", "The finest k-mesh has 1,440 points. The directions' energies are summed on it by tetrahedra, which have no smearing but converge more slowly with the k-mesh. The density, the spin and orbital moments and the elements' shares have a Gaussian smearing of 0.1 eV. The PAW data and the cutoff, of 528 eV, are the defaults of the DFT code.", "The remaining notes are on the crystal's structure and ground state.", "The magnetic order is undecided, since the lowest states are too close to rank with confidence."]}, "run_times": {"this_property": ["r²SCAN single point (12 atoms, 180 k-points, spin-polarised): 55 s on 8 vCPUs (Intel Xeon).", "NumPy and SciPy, dipolar sum over the spin density: 7 s on 8 vCPUs (Intel Xeon).", "r²SCAN single point with force-theorem magnetic anisotropy, continued from the converged state (12 atoms, 180 k-points, 1,440-point k-mesh for the non-self-consistent bands, spin-polarised): 5.0 min on 8 vCPUs (Intel Xeon).", "Together these used 49 vCPU-minutes."]}}